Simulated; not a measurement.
{"formula": "Ca2YAu6", "space_group": "C2/m", "property": "Bader charges", "method": {"name": "r²SCAN, with Bader's analysis of the density", "program": "our DFT code", "known_error": "In our tests on over 100 crystals, our DFT code's and VASP's mean charges of an element differed by 0.01 e in the median, and by about 0.3 e at most, in perchlorates, where our DFT code's match a calculation with all the electrons."}, "notes": ["Sites are numbered by element in the order of the structure's list, and are given only where an element's atoms differ by 0.05 e or more.", "A Bader charge is not an oxidation state: in a salt it's usually smaller, and in an alloy it also counts how the atoms share the space.", "Our own script averages the atoms' charges, and gives any maximum of the density on a bond between two like atoms of a non-metal or metalloid to those atoms.", "Electrons between the atoms, as in an electride, count as an atom's unless the density has a maximum there.", "The values leave out spin–orbit coupling."], "structure": {"cell": {"a": 5.255, "b": 15.9, "c": 5.241, "beta": 119.3}, "sites": [["Ca", "4g", 0, 0.3336, 0], ["Y", "2c", 0, 0, 0.5], ["Au", "4i", 0.3419, 0, 0.1701], ["Au", "8j", 0.1679, 0.1649, 0.3395]], "relaxed_in": "r²SCAN", "starting_structure": "a calculated one from the Alexandria database"}, "values": {"mean_charges_e": {"Ca": 1.41, "Y": 1.82, "Au": -0.77}, "charges_of_unlike_sites_e": {"Au1": -0.82, "Au2": -0.75}, "mean_basin_volumes_Å3": {"Ca": 12.5, "Y": 14.4, "Au": 25.2}}, "ground_state": {"method": "r²SCAN", "program": "our DFT code", "energy_above_hull_meV_per_atom": 87, "magnetic_order": "none"}, "run_times": {"this_property": ["Our DFT code, r²SCAN single point with Bader charges (9 atoms, 480 k-points): 15 s on 16 vCPUs (AMD EPYC)."]}}